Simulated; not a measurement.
{"film": "amorphous In–Ga–Zn oxide (In:Ga:Zn = 1:3:2)", "defect": "an added water molecule", "series": "Water molecules in amorphous In–Ga–Zn oxide (In:Ga:Zn = 1:3:2), from site to site", "method": "Plane-wave PAW DFT in our DFT code, at the one k-point (¼, ¼, ¼) and at the film's own fixed lattice. r²SCAN found the structures, with the middle of a smooth cutoff at 330 eV in the searches and then at 540 eV. HSE06, DD-PBE0 and HISS are single points at those structures, at 510 eV. DD-PBE0 has 1/ε∞ = 0.294 of exact exchange, by the film's calculated ε∞, and HISS is a double range-separated hybrid. An even number of electrons was relaxed without spin, and then tested for a lower magnetic state in r²SCAN, but not in the hybrids. \"HSE06, relaxed\" is no single point, but has each structure converged again in HSE06. At each charge DFT relaxed starting structures about the site. Where a first round of those gave a form of the wanted sort, with an even number of electrons, a learned potential proposed more. The lowest form of that sort was taken, which needn't be the lowest in the cell. Where hops were searched, it then settled, step by step, into any lower minimum that it reaches with its charge kept, either over less than 0.2 eV or, if that minimum is no hop away, by a way no higher than its lowest hop. The film wasn't annealed about it. Only the neutral molecule was searched, whole or split into two hydroxyls. For those, each H in turn was also tried on every O within 6 Å of the chosen one, so they needn't be neighbours. The first starts lay within about 3.5 Å of the chosen O, and were followed wherever they relaxed to. No dispersion correction was added, which would lower a molecule's energy in the film. Its turning and rattling are treated as harmonic vibrations, which is crude in a wide void. A formation energy counts from the free molecule at rest. The edges are from a 2×2×2 mesh through Γ. Electrons that spread over more than a quarter of the atoms are the band's, and give no value. Atoms' charges and spins, lengths and harmonic wavenumbers are r²SCAN's, the last with all but the defect's own atoms held. A free energy adds the ideal gases, those atoms' modes and an O₂'s spin states, less the chosen O's three modes for each O of the film that those atoms include or replace, and no other change in the film's vibrations or edges. To see whether the glass itself had relaxed, each of r²SCAN's forms was undone and relaxed, which can miss a gain. A form one hop away wasn't, and may include one. It's the end of a hop that was recorded, and others may end lower. In, Ga and Zn count as bonded to O, F or N within 2.65, 2.35 and 2.5 Å, and to Cl within 0.35 more. Two anions are bonded within 2.1 Å, or 2.3 with Cl. A metal's count of O leaves out an added O₂. Its bond to O is broken or made if it passes that length by 0.15 Å on both sides. Coordinates are in Å from the middle of the defect's anions, or from the O that has most of a lone hole, as are a form's distances to the chosen site and to other forms. The film's change leaves out any atom that is added or taken out, with its bonds.", "film's_making": "The film is modelled by 8 cubic, periodic and stoichiometric cells of 168 atoms, with no surface and no hydrogen of their own. A learned potential cooled each from a melt, at 10 K/ps from 1,900 to 700 K, at no pressure. r²SCAN relaxed the cells to zero pressure, though a cube keeps a shear stress of about 1 GPa, and aged them: it put a vacancy (neutral, and +2) or a proton at each O, or a hydride beside each metal atom, relaxed, undid that and relaxed again, and kept any form that was over 0.04 eV lower with no O–O or metal–metal bond. A wider search can still find lower ones. A sputtered or ALD film isn't made so, and its structure may differ.", "known_errors": "At 30 sites of ten such defects in three compositions, r²SCAN's search was repeated with up to twice the starts and other random shakes. Of their 55 forms, 51 kept their energy within 0.05 eV. The other four differed by 0.3 to 0.5 eV (20 to 35% of r²SCAN's mean gap), two each way, so a search can miss a lower form. In cells four times as large, relaxed again in r²SCAN at the lower cutoff and with no new search, 55 formation energies moved by 0.13 eV, and 39 levels by 0.12 (root mean squares; both about 9% of that gap). Those of charged added O, of two holes and of two trapped electrons moved by up to 0.5. At the same structures, 16 r²SCAN levels differed in VASP by 0.04 eV, and 47 formation energies by 0.08 (root mean squares; 3 and 6% of that gap).", "lab_check": "No energy or level of this defect in an amorphous film was compared with a measurement, so those and their trends with composition are unchecked. In crystals, the enthalpies of making Zn(OH)₂, GaOOH and In(OH)₃ from their metals' oxides and water vapour were compared with measured ones, at 298 K and with r²SCAN's harmonic modes. HSE06's were 20% off (0.14 eV for each H₂O; a root mean square), within our bar of 0.2 eV, DD-PBE0's 19%, HISS's 18% and r²SCAN's 6%. HSE06's changes between metals were off by 97% of the measured changes (0.2 eV), which misses our bar of 50%, mostly as it binds GaOOH's water too weakly. The other hybrids' were about as far off, and r²SCAN's by 25%.", "cell": {"atoms": "In12 Ga36 Zn24 O96", "side_Å": 12.81, "film's_density_g/cm³": 5.48}, "site": "cell 2, site 167, an O that was chosen beside its cell's widest void", "cell's_gap_eV": {"r²SCAN": 1.63, "HSE06": 2.78, "DD-PBE0": 3.92, "HISS": 3.7, "HSE06, relaxed": 2.83}, "charges": [{"charge": "0", "starting_structures": "175", "it_is": "two hydroxyls", "its_anions": [{"atom": "O", "its_metals_(and_how_many_O_each_has)": "Ga at 1.89 Å (4 O), Zn at 2.00 Å (4 O), Zn at 2.28 Å (5 O)", "Bader_charge_e": -1.29}, {"atom": "O", "its_metals_(and_how_many_O_each_has)": "Ga at 1.94 Å (5 O), Zn at 1.99 Å (5 O)", "Bader_charge_e": -1.29}], "hydrogen": [{"nearest_O_Å": 0.968, "next_O_Å": 2.28, "between_those_O_Å": 3.11, "nearest_O's_metals": "Ga at 1.94 Å (5 O), Zn at 1.99 Å (5 O)", "other_H_Å": 4.211, "Bader_charge_e": 0.6}, {"nearest_O_Å": 1.004, "next_O_Å": 1.72, "between_those_O_Å": 2.7, "nearest_O's_metals": "Ga at 1.89 Å (4 O), Zn at 2.00 Å (4 O), Zn at 2.28 Å (5 O)", "other_H_Å": 4.211, "Bader_charge_e": 0.63}], "from_the_chosen_site_Å": 4.28, "film's_change": {"furthest_move": "Zn by 0.75 Å", "move_over_0.5_Å": "1 Zn and 1 O", "bonds_broken": "1 In–O and 2 Zn–O", "bonds_made": "1 Zn–O"}, "atoms_within_3.5_Å_xyz": "O 1.04 0.90 -0.28; O -1.04 -0.90 0.28; Zn -0.75 0.09 -1.43; Ga 1.50 -0.18 1.20; H -0.73 -1.81 0.37; H 1.84 1.36 -0.68; Zn -0.05 2.37 0.50; Ga -1.72 0.02 1.84; O 0.21 0.07 2.53; O -1.73 1.68 1.02; O 1.62 -2.02 1.25; O 0.13 -1.13 -2.66; O -1.70 1.70 -1.91; O -2.66 -0.89 -2.08; O 2.91 -1.54 -1.15", "its_own_atoms'_wavenumbers_cm⁻¹": [3687, 2985, 1170, 987, 954, 545, 492, 482, 411, 370, 292, 207], "formation_energy_eV": {"r²SCAN": -1.46, "HSE06": -1.08, "DD-PBE0": -1.1, "HISS": -1.1, "HSE06, relaxed": -1.08}, "to_add_for_a_free_energy_eV": {"against": "0.01 bar of H₂O", "100 °C": 0.85}, "lowest_form_of_the_other_sort": {"it_is": "a whole molecule", "its_anions": [{"atom": "O", "its_metals_(and_how_many_O_each_has)": "Ga at 2.15 Å (5 O)", "Bader_charge_e": -1.29}], "hydrogen": [{"nearest_O_Å": 1.0, "next_O_Å": 1.68, "between_those_O_Å": 2.67, "nearest_O's_metals": "Ga at 2.15 Å (5 O)", "other_H_Å": 1.616, "Bader_charge_e": 0.63}, {"nearest_O_Å": 0.989, "next_O_Å": 1.85, "between_those_O_Å": 2.76, "nearest_O's_metals": "Ga at 2.15 Å (5 O)", "other_H_Å": 1.616, "Bader_charge_e": 0.63}], "from_the_chosen_site_Å": 3.0, "film's_change": {"furthest_move": "Zn by 0.74 Å", "move_over_0.5_Å": "2 Zn", "bonds_broken": "1 In–O and 3 Zn–O", "bonds_made": "1 Zn–O"}, "atoms_within_3.5_Å_xyz": "O 0.00 0.00 0.00; H 0.22 -0.93 0.26; H -0.50 -0.02 -0.86; Ga -0.67 1.24 1.63; O -1.56 0.25 -2.15; Zn 0.78 1.74 -1.92; O 0.08 -2.39 1.38; O 1.22 1.18 2.22; Ga 2.53 1.02 0.84; O -1.43 -0.28 2.48; O -0.67 2.79 0.69; O 2.66 -0.82 1.00; O -2.32 -1.84 -0.24; Ga -2.82 -0.21 -0.91; O 2.03 2.11 -0.53; Ga -1.73 -1.88 1.54; O -2.84 1.08 0.42; O 1.18 0.15 -2.91", "its_own_atoms'_wavenumbers_cm⁻¹": [3279, 2994, 1607, 1029, 848, 727, 305, 255, 210], "formation_energy_eV": {"r²SCAN": -0.55, "HSE06": -0.17, "DD-PBE0": -0.16, "HISS": -0.12, "HSE06, relaxed": -0.17}, "to_add_for_a_free_energy_eV": {"against": "0.01 bar of H₂O", "100 °C": 0.85}}}], "two_hydroxyls_over_the_whole_molecule_eV": {"r²SCAN": -0.91, "HSE06": -0.91, "DD-PBE0": -0.94, "HISS": -0.97, "HSE06, relaxed": -0.91}, "note_on_the_runs": "A run of rough relaxations has up to four, with the time of all and the steps of the longest.", "run_times": ["rough r²SCAN relaxations of a search, in our DFT code, 46 runs (168 to 171 atoms): 94 to 2,626 s each on 4 vCPUs (AMD EPYC, Intel Xeon).", "relaxations with a learned potential, and not DFT (171 atoms): 7 s on one shared H100.", "r²SCAN relaxation and single point, in our DFT code, 3 runs (168 to 171 atoms): 171 to 339 s each on 8 vCPUs (AMD EPYC, Intel Xeon).", "single points in HSE06, DD-PBE0, HISS, with the search for lower states, in our DFT code, 2 runs (171 atoms): 40 to 42 s each on one H100.", "HSE06 relaxation and single point, in our DFT code, 3 runs (168 to 171 atoms): 20 to 29 s each on one H100.", "r²SCAN force constants by finite differences, in our DFT code, 3 runs (168 to 171 atoms): 218 to 609 s each on 8 vCPUs (AMD EPYC).", "the molecule H₂O in each method, with its modes, in our DFT code (3 atoms): 141 s on 8 vCPUs (AMD EPYC).", "rough r²SCAN relaxations of a search, in our DFT code (168 atoms): 31 s on 8 vCPUs (AMD EPYC).", "single points in HSE06, DD-PBE0, HISS, with the search for lower states, in our DFT code (168 atoms): 41 s on one H200.", "single points in r²SCAN, HSE06, DD-PBE0, HISS, with the search for lower states, in our DFT code (168 atoms): 127 s on one H200.", "single points in HSE06, with the search for lower states, in our DFT code (168 atoms): 43 s on one H200."]}